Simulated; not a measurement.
{"property": "hyperfine couplings of a paramagnetic defect, as ESR and ENDOR would see them", "host": "zinc-blende GaAs", "formula": "GaAs", "defect": "Mo on a site of Ga", "symbol": "Mo_Ga", "charge": 0, "spin_S": "1/2", "method": "Every coupling is calculated by DFT, and not measured, in the plane-wave PAW program VASP 6.6.1 (a patched build), with the tensors as in Szász, Hornos, Marsman and Gali (Phys. Rev. B 88, 075202). Each is under its method's name: the screened hybrid HSE06; DD-PBE0, an unscreened hybrid with a share of 1/ε∞ = 0.086 of exact exchange (with ε∞ from r²SCAN in our DFT code); the meta-GGA r²SCAN; or the GGA PBEsol. With less exact exchange a trapped carrier tends to spread further. The cell has 216 sites, on r²SCAN's lattice from our DFT code, with one mean-value k-point, a cutoff of 400 eV and the PAW files As_GW, Ga_GW and Mo_sv_GW. The starting structure and the spin came from an earlier search over sites, shapes and spins, in r²SCAN and HSE06 in our DFT code. HSE06 relaxed it at that spin, aiming at forces under 0.05 eV/Å. Each method was then made self-consistent at that one structure and spin, from HSE06's orbitals. To show the one k-point's error, which is probably smaller in the hybrids, PBEsol was also run on a 2×2×2 Monkhorst–Pack mesh. The contact term includes VASP's perturbative term for the core's polarisation at Mo, which VASP finds with a GGA's potential in every method. It leaves out the frozen core's polarisation at As and Ga. No quadrupole coupling is given for Ga, as the field gradient there depends too much on the PAW file or on spin–orbit coupling. The calculation is scalar-relativistic, with no spin–orbit coupling, and so has no g shift and no orbital term. It has no vibrations either. Nuclear spins, moments and abundances are from EasySpin's table, after Stone (IAEA INDC(NDS)-0658 and 0650).", "lab_check": "For transition-metal guests' own nuclei, the method missed its check against 28 measured couplings: HSE06's median error in a coupling's size was 39%, with 8 within 30%. DD-PBE0's was 39%, r²SCAN's 51% and PBEsol's 48%. Even the 16 d³ and d⁵ ions of V to Fe, which have little orbital moment, were all too small in size in HSE06, by 30 to 57%. The 5 d⁷ and d⁸ ions of Co, Ni and Cu, whose orbital term is left out, were all too large, by 15 to 216%. For nuclei other than transition-metal guests' own, the method passed its check against 73 measured couplings of 45 centres: HSE06's median error in a coupling's size was 7%, with 65 within 30%. DD-PBE0's was 7%, r²SCAN's 10% and PBEsol's 19%. HSE06's median error in 16 measured quadrupole couplings' sizes was 8%, and 58 of 71 centres had the point group of their source's model. Signs weren't checked, and many of the measured values were read from abstracts or from others' tables. Another 8 measured centres have no finished calculation.", "known_error": "In tests in HSE06 on a few centres, the largest coupling of the atom with the most spin changed by up to 7% in a cell twice as large (5 centres, in SiC, AlN, Si₃N₄ and HfO₂), by up to 3% with a higher cutoff and finer grids (9 centres), and by under 1% when relaxed further (10). In the first two of those tests, weaker couplings changed by up to 11% and 6%. All of those were at the Γ point. For five more centres in smaller cells of InGaZnO₄, In₂O₃ and ZnO, three of them at a mean-value point, the higher cutoff and finer grids changed none by over 4%. In narrower gaps the spin reaches further, and the errors are larger: for Se⁺ in Si, in PBEsol, 512 sites on a mesh changed the nearest Si's coupling by about 20%, and a weaker one by over a factor of two. Each PAW file was tested on a few small radicals or free ions, against all-electron X2C in PySCF in the same functional, with the coupling's operator by our own code. Each isotope below has VASP's error in a for the worst test with s-like spin, and for the worst with pure p or d spin, whose a comes from polarisation alone, where there was such a test. Those errors are percentages of the all-electron HSE06 value, and a positive one lies on the side away from zero. With p or d spin, much of r²SCAN's and PBEsol's difference from HSE06 in a is this error in the core's treatment, so b and the atoms' spins compare the functionals more fairly. The field gradients weren't tested in that way. Quadrupole couplings of B, Zn, Ga, Ge and In may be somewhat off. Searching 47 defects again, with three times the random moves, found a state that was over 0.1 eV lower at 5 of their 154 stable charges (3%), all in oxides.", "definitions": "Couplings are for H = S·A·I, with the state's whole spin S, and include the sign of the isotope's magnetic moment. The isotropic part a is the contact term. The axial part b is half of the dipolar principal value of largest size, so an axial tensor has a + 2b along its axis and a − b across it. At g = 2, 28.0 MHz splits a line by 1 mT. Vzz is the electric field gradient's principal value of largest size, and η is |Vxx − Vyy|/|Vzz|. In the methods other than HSE06, b and Vzz are from the principal values whose axes lie nearest to HSE06's. An atom's spin is the net spin, in electrons, of all the space that is nearer to it than to any other atom, so a vacancy's is shared among its neighbours. The parts by angular momentum are those within its PAW sphere, which misses much of a diffuse orbital and can take in some of a neighbour's. Places are in Å from the defect's middle. They and the axes are in the Cartesian frame of the primitive cell below. A small v is a vacancy.", "notes": ["Another state, with S = 3/2, was relaxed too, and in HSE06 lies 0.04 eV above this one, which is too close to tell which is the ground state.", "Spin lies in the d shell of Mo. Except in high-spin d⁵ and octahedral d³, the missing orbital term can change its couplings by up to a factor of three, or even their sign."], "structure_in_HSE06": {"in_words": "One Mo lies on a 4-fold site of Ga, with 4 As at 2.45 to 2.46 Å.", "atoms_as_element_x_y_z_spin": ["Mo 0.00 0.00 0.00 0.91", "As 1.42 1.42 1.41 -0.01", "As 1.42 -1.41 -1.43 -0.01", "As -1.42 -1.42 1.41 -0.01", "As -1.42 1.42 -1.42 -0.01"]}, "spin_on_all_atoms_by_element": {"HSE06": {"As": -0.02, "Ga": 0.1, "Mo": 0.92}, "DD-PBE0": {"As": 0.03, "Ga": 0.12, "Mo": 0.85}, "r²SCAN": {"As": 0.01, "Ga": 0.12, "Mo": 0.88}, "PBEsol": {"As": 0.07, "Ga": 0.13, "Mo": 0.8}, "PBEsol on the mesh": {"As": 0.07, "Ga": 0.13, "Mo": 0.8}}, "isotopes": {"⁹⁵Mo": {"I": "5/2", "γ/2π_MHz/T": -2.788, "Q_barn": -0.022, "natural_abundance_percent": 15.92, "tests_on_radicals": {"with pure d spin": {"all_electron_a_in_HSE06_MHz": 182, "VASP's_error_percent": {"HSE06": -7, "r²SCAN": -14, "PBEsol": -7}}}}, "⁶⁹Ga": {"I": "3/2", "γ/2π_MHz/T": 10.248, "Q_barn": 0.171, "natural_abundance_percent": 60.108, "tests_on_radicals": {"with s-like spin": {"all_electron_a_in_HSE06_MHz": 1783, "VASP's_error_percent": {"HSE06": 1, "r²SCAN": -4, "PBEsol": 1}}, "with pure p spin": {"all_electron_a_in_HSE06_MHz": -310, "VASP's_error_percent": {"HSE06": 6, "r²SCAN": 39, "PBEsol": 2}}, "VASP's_error_in_b_in_HSE06_percent": 3}}, "⁷⁵As": {"I": "3/2", "γ/2π_MHz/T": 7.315, "Q_barn": 0.314, "natural_abundance_percent": 100.0, "tests_on_radicals": {"with s-like spin": {"all_electron_a_in_HSE06_MHz": 1127, "VASP's_error_percent": {"HSE06": 2, "r²SCAN": -3, "PBEsol": 3}}, "with pure p spin": {"all_electron_a_in_HSE06_MHz": -25.0, "VASP's_error_percent": {"HSE06": 43, "r²SCAN": 218, "PBEsol": -30}}, "VASP's_error_in_b_in_HSE06_percent": 1}}}, "about_the_shells": "No symmetry was imposed on the runs. The approximate point group has those of the crystal's operations that keep the nearby atoms within 0.07 Å (0.2 Å in a flexible network, if its bonds match), and the main spins and their couplings within 15%, in HSE06 or on a mesh if one was run. Spins and tensors are averaged over it, since the supercell and its k-point often have less symmetry than the defect. Where they split like nuclei by more than that, the group found is too low. A shell is the nuclei of one element that lie about as far from the defect's middle and whose principal values match within about 5% of the largest, by symmetry or by chance. Its values are their mean, and its place, neighbours and axis are those of one of them. Only the defect's own atoms, those with the most spin and the most strongly coupled are given, and none that lies nearly as close to the defect's image in the next cell. The values are for one frozen structure, whose spin can be gathered on fewer atoms than ESR finds. A real centre that hops or tunnels between like distortions shows their average, and one on another of the host's sites may differ.", "approximate_point_group": "D2d", "shells": [{"nucleus": "⁹⁵Mo", "count": 1, "role": "the defect's own and the one with the most spin in HSE06", "place_Å": "0.00 0.00 0.00", "neighbours": "4 As at 2.45 to 2.46 Å", "spin_on_each_atom": {"HSE06": 0.915, "DD-PBE0": 0.855, "r²SCAN": 0.876, "PBEsol": 0.797, "PBEsol on the mesh": 0.797}, "spin_in_its_sphere_in_HSE06": {"s": 0.005, "p": -0.003, "d": 0.706}, "isotropic_a_MHz": {"r²SCAN": 28.7}, "core's_part_of_a_in_HSE06_MHz": 14.9, "axial_b_MHz": {"HSE06": -23.1, "DD-PBE0": -22.0, "r²SCAN": -18.5, "PBEsol": -21.1, "PBEsol on the mesh": -21.1}, "principal_values_in_HSE06_MHz": [68.4, 68.4, -0.95], "axis_of_b_in_HSE06": "0.00 0.00 1.00", "quadrupole_coupling_eQVzz/h_MHz": {"HSE06": -5.22, "DD-PBE0": -4.84, "r²SCAN": -4.51, "PBEsol": -4.5, "PBEsol on the mesh": -4.5}, "η_in_HSE06": 0.0}, {"nucleus": "⁶⁹Ga", "count": 4, "place_Å": "2.84 -2.84 0.01", "from_the_nearest_atom_with_the_most_spin_Å": 4.01, "neighbours": "4 As at 2.45 to 2.47 Å", "spin_on_each_atom": {"HSE06": 0.018, "DD-PBE0": 0.02, "r²SCAN": 0.021, "PBEsol": 0.021, "PBEsol on the mesh": 0.021}, "spin_in_its_sphere_in_HSE06": {"s": 0.007, "p": 0.013}, "isotropic_a_MHz": {"HSE06": 101, "DD-PBE0": 114, "r²SCAN": 114, "PBEsol": 126, "PBEsol on the mesh": 126}, "axial_b_MHz": {"HSE06": 5.34, "DD-PBE0": 5.62, "r²SCAN": 6.22, "PBEsol": 5.74, "PBEsol on the mesh": 5.73}, "principal_values_in_HSE06_MHz": [112, 96.2, 96.1], "axis_of_b_in_HSE06": "0.58 -0.58 0.58"}, {"nucleus": "⁷⁵As", "count": 4, "place_Å": "1.42 -1.41 -1.43", "from_the_nearest_atom_with_the_most_spin_Å": 2.46, "neighbours": "1 Mo at 2.46 Å and 3 Ga at 2.46 to 2.47 Å", "spin_on_each_atom": {"HSE06": -0.01, "DD-PBE0": -0.003, "r²SCAN": -0.007, "PBEsol": 0.004, "PBEsol on the mesh": 0.004}, "spin_in_its_sphere_in_HSE06": {"s": -0.003, "p": -0.018, "d": 0.004}, "isotropic_a_MHz": {"HSE06": -51.0, "DD-PBE0": -39.7, "PBEsol": -35.4, "PBEsol on the mesh": -35.0}, "axial_b_MHz": {"HSE06": -6.01, "DD-PBE0": -5.13, "r²SCAN": -4.9, "PBEsol": -4.63, "PBEsol on the mesh": -4.63}, "principal_values_in_HSE06_MHz": [-63.0, -46.9, -43.0], "axis_of_b_in_HSE06": "0.59 -0.59 -0.55", "quadrupole_coupling_eQVzz/h_MHz": {"HSE06": -69.9, "DD-PBE0": -65.6, "r²SCAN": -64.6, "PBEsol": -63.9, "PBEsol on the mesh": -64.1}, "η_in_HSE06": 0.04}, {"nucleus": "⁶⁹Ga", "count": 8, "place_Å": "2.84 0.00 -2.85", "from_the_nearest_atom_with_the_most_spin_Å": 4.02, "neighbours": "4 As at 2.45 to 2.46 Å", "spin_on_each_atom": {"HSE06": 0.003, "DD-PBE0": 0.003, "r²SCAN": 0.003, "PBEsol": 0.004, "PBEsol on the mesh": 0.004}, "spin_in_its_sphere_in_HSE06": {"p": 0.003}, "isotropic_a_MHz": {"HSE06": 9.17, "DD-PBE0": 10.5, "r²SCAN": 3.95, "PBEsol": 12.9, "PBEsol on the mesh": 12.9}, "axial_b_MHz": {"HSE06": 1.12, "DD-PBE0": 1.22, "r²SCAN": 1.39, "PBEsol": 1.27, "PBEsol on the mesh": 1.28}, "principal_values_in_HSE06_MHz": [11.4, 8.32, 7.77], "axis_of_b_in_HSE06": "0.82 0.39 -0.41"}, {"nucleus": "⁷⁵As", "count": 4, "place_Å": "4.25 -4.25 -1.43", "from_the_nearest_atom_with_the_most_spin_Å": 6.17, "neighbours": "4 Ga at 2.45 to 2.46 Å", "spin_on_each_atom": {"HSE06": 0.003, "DD-PBE0": 0.004, "r²SCAN": 0.004, "PBEsol": 0.005, "PBEsol on the mesh": 0.005}, "spin_in_its_sphere_in_HSE06": {"p": 0.002}, "isotropic_a_MHz": {"HSE06": 5.67, "DD-PBE0": 7.04, "r²SCAN": 7.88, "PBEsol": 8.64, "PBEsol on the mesh": 8.7}, "axial_b_MHz": {"HSE06": 0.94, "DD-PBE0": 1.22, "r²SCAN": 1.43, "PBEsol": 1.45, "PBEsol on the mesh": 1.43}, "principal_values_in_HSE06_MHz": [7.56, 4.84, 4.61], "axis_of_b_in_HSE06": "0.65 -0.65 -0.40", "quadrupole_coupling_eQVzz/h_MHz": {"HSE06": 5.41, "DD-PBE0": 6.1, "r²SCAN": 5.93, "PBEsol": 6.86, "PBEsol on the mesh": 6.85}, "η_in_HSE06": 0.08}, {"nucleus": "⁷⁵As", "count": 4, "place_Å": "1.41 -1.41 4.25", "from_the_nearest_atom_with_the_most_spin_Å": 4.7, "neighbours": "4 Ga at 2.45 to 2.46 Å", "spin_on_each_atom": {"HSE06": 0.0, "DD-PBE0": 0.0, "r²SCAN": 0.0, "PBEsol": 0.001, "PBEsol on the mesh": 0.001}, "isotropic_a_MHz": {"HSE06": 4.41, "DD-PBE0": 5.21, "r²SCAN": 4.86, "PBEsol": 5.77, "PBEsol on the mesh": 5.75}, "axial_b_MHz": {"HSE06": 0.46, "DD-PBE0": 0.62, "r²SCAN": 0.59, "PBEsol": 0.79, "PBEsol on the mesh": 0.79}, "principal_values_in_HSE06_MHz": [5.34, 4.29, 3.61], "axis_of_b_in_HSE06": "0.14 -0.14 0.98", "quadrupole_coupling_eQVzz/h_MHz": {"HSE06": -2.47, "DD-PBE0": -3.17, "r²SCAN": -2.87, "PBEsol": -3.59, "PBEsol on the mesh": -3.62}, "η_in_HSE06": 0.56}, {"nucleus": "⁶⁹Ga", "count": 4, "place_Å": "5.66 -5.66 -0.01", "from_the_nearest_atom_with_the_most_spin_Å": 8.01, "neighbours": "4 As at 2.45 to 2.46 Å", "spin_on_each_atom": {"HSE06": 0.001, "DD-PBE0": 0.002, "r²SCAN": 0.002, "PBEsol": 0.002, "PBEsol on the mesh": 0.002}, "spin_in_its_sphere_in_HSE06": {"p": 0.001}, "isotropic_a_MHz": {"HSE06": 4.21, "DD-PBE0": 5.42, "r²SCAN": 5.71, "PBEsol": 6.61, "PBEsol on the mesh": 6.69}, "axial_b_MHz": {"HSE06": 0.3, "DD-PBE0": 0.39, "r²SCAN": 0.43, "PBEsol": 0.47, "PBEsol on the mesh": 0.47}, "principal_values_in_HSE06_MHz": [4.81, 3.93, 3.9], "axis_of_b_in_HSE06": "0.50 -0.50 0.70"}, {"nucleus": "⁶⁹Ga", "count": 4, "place_Å": "2.83 -2.83 5.66", "from_the_nearest_atom_with_the_most_spin_Å": 6.93, "neighbours": "4 As at 2.45 Å", "spin_on_each_atom": {"HSE06": 0.0, "DD-PBE0": 0.0, "r²SCAN": 0.0, "PBEsol": 0.0, "PBEsol on the mesh": 0.0}, "isotropic_a_MHz": {"HSE06": 3.36, "DD-PBE0": 4.02, "r²SCAN": 3.78, "PBEsol": 4.39, "PBEsol on the mesh": 4.33}, "axial_b_MHz": {"HSE06": 0.07, "DD-PBE0": 0.1, "r²SCAN": 0.09, "PBEsol": 0.14, "PBEsol on the mesh": 0.14}, "principal_values_in_HSE06_MHz": [3.49, 3.33, 3.25], "axis_of_b_in_HSE06": "0.49 -0.49 0.72"}], "agreement_between_methods": {"about": "Each is against HSE06. The overlap is 1 − Σ|s − s′|/Σ(|s| + |s′|) over all atoms, and is 1 where their spins are the same. The counts and the mean are over the shells above that have a principal value of 5 MHz or more in HSE06, and the mean is of the changes' sizes, in the principal value whose axis lies nearest to that of HSE06's largest.", "DD-PBE0": {"overlap_of_the_atoms'_spins": 0.94, "shells_with_the_same_sign_of_a": "6 of 6", "same_strongest_shell": true, "mean_change_in_the_largest_principal_value_percent": 18}, "r²SCAN": {"overlap_of_the_atoms'_spins": 0.96, "shells_with_the_same_sign_of_a": "6 of 6", "same_strongest_shell": true, "mean_change_in_the_largest_principal_value_percent": 28}, "PBEsol": {"overlap_of_the_atoms'_spins": 0.89, "shells_with_the_same_sign_of_a": "6 of 6", "same_strongest_shell": true, "mean_change_in_the_largest_principal_value_percent": 35}}, "host_crystal": {"space_group": "F-43m", "primitive_cell_Å": ["2.8340 -2.8341 0.0000", "-2.8340 0.0000 -2.8340", "2.8340 2.8341 0.0000"], "supercell_matrix": [[3, 6, 3], [3, 0, 3], [3, 0, -3]], "nearest_image_Å": 17}, "run_times": ["a rough start in PBEsol or PBEsol+U, an HSE06 relaxation, and the couplings in HSE06 and then in the three other methods, and in PBEsol on a mesh, in VASP (216 atoms): 33,785 s on 32 vCPUs (Intel Xeon).", "a rough start in PBEsol or PBEsol+U and an HSE06 relaxation of the other state, in VASP (216 atoms): 10,933 s on 32 vCPUs (AMD EPYC)."]}